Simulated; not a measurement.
{"formula": "Na3VSiO4(BO3)", "space_group": "P2_1/m", "property": "Bader charges", "method": {"name": "r²SCAN+U (U = 1 eV on V), with Bader's analysis of the density", "program": "our DFT code", "known_error": "In our tests on over 100 crystals, our DFT code's and VASP's mean charges of an element differed by 0.01 e in the median, and by about 0.3 e at most, in perchlorates, where our DFT code's match a calculation with all the electrons."}, "notes": ["Sites are numbered by element in the order of the structure's list, and are given only where an element's atoms differ by 0.05 e or more.", "A Bader charge is not an oxidation state: in a salt it's usually smaller, and in an alloy it also counts how the atoms share the space.", "Our own script averages the atoms' charges, and gives any maximum of the density on a bond between two like atoms of a non-metal or metalloid to those atoms.", "The remaining notes are on the crystal's structure and ground state.", "r²SCAN+U can choose the wrong magnetic order, or give one to a crystal that really has none.", "A U can give moments to a compound with one d electron that really has none, as it does the metal SrVO₃, and VO₂, whose ions really pair."], "values": {"mean_charges_e": {"Na": 0.89, "V": 2.28, "Si": 3.31, "B": 2.39, "O": -1.52}, "charges_of_unlike_sites_e": {"O1": -1.46, "O2": -1.43, "O3": -1.51, "O4": -1.64, "O5": -1.53, "O6": -1.54}, "mean_basin_volumes_Å3": {"Na": 8.6, "V": 6.9, "Si": 2.8, "B": 1.8, "O": 16.2}}, "structure": {"cell": {"a": 5.23, "b": 6.535, "c": 8.81, "beta": 91.09}, "sites": [["Na", "2e", 0.2309, 0.25, 0.0849], ["Na", "4f", 0.2545, 0.5049, 0.7458], ["V", "2e", 0.789, 0.25, 0.6614], ["Si", "2e", 0.2803, 0.25, 0.4266], ["B", "2e", 0.734, 0.25, 0.9343], ["O", "2e", 0.1093, 0.25, 0.5804], ["O", "2e", 0.5441, 0.25, 0.8167], ["O", "2e", 0.5804, 0.25, 0.4804], ["O", "2e", 0.6803, 0.25, 0.0814], ["O", "2e", 0.9731, 0.25, 0.8706], ["O", "4f", 0.2113, 0.0522, 0.323]], "relaxed_in": "r²SCAN+U (U = 1 eV on V)", "starting_structure": "a calculated one from the Materials Project"}, "ground_state": {"method": "r²SCAN+U", "program": "our DFT code", "energy_above_hull_meV_per_atom": 40, "magnetic_order": "antiferromagnetic"}, "run_times": {"this_property": ["Our DFT code, r²SCAN+U single point with Bader charges (52 atoms, 72 k-points, spin-polarised): 59 s on 16 vCPUs (AMD EPYC)."]}}